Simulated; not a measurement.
{"material": "amorphous SmYO₃ on 4H-SiC", "family": "amorphous insulators on GaN and silicon carbide", "design": {"channel": "4H-SiC", "host": "Y", "guest": "Sm", "share": 0.5, "nitrogen": 0}, "what": "one periodic stack of amorphous SmYO₃ and 4H-SiC(0001), with two interfaces", "formula": "Sm18Y18C120H24O66Si120", "method": "Quenched from the melt with the learned potential PET-MAD, and partly relaxed in r²SCAN (our DFT code) with the channel's inner planes held. The barriers use this stack's line-up, HSE06 edges for the channel, and dielectric-dependent PBE0 edges for the vibrating glass. The channel is two mirrored halves, whose backs are capped with hydrogen and face each other across a gap.", "check_against_measurements": {"summary": "Barriers for holes were compared with 18 photoemission values from three groups, mostly of simple oxides on GaN. A change of insulator within one group's values was 0.63 eV off, against 1.03 eV for predicting no change, but among the metal oxides alone it was hardly better than predicting no change. Barriers for electrons failed the same check (1.6 eV off, no better than no change), and oxynitrides, the interface's own dipole and the other properties are unchecked.", "properties": {"barrier for holes": {"bar": "missed, with an error in a change of 0.63 eV, where 0.5 was allowed and predicting no change gives 1.03", "least_change_taken_as_resolved": "0.65 eV"}}, "failed": {"barrier for electrons": "an error in a change of 1.63 eV, against a bar of 0.50 and 1.60 for predicting no change"}}, "known_limit": "Against 12 measured cases on GaN and SiC, ten of this method's conduction edges were within about 0.8 eV, as often high as low. MgO's was about 3 eV too low, and that of an oxide of Al and Ti 1.5 eV too high. So a change in the barrier for electrons between insulators was no better than predicting none. Where our DFT code holds a lanthanide's 4f shell in the core, it uses pslibrary's PAW files with an added f projector. That projector was set by agreement with VASP, so a repeat in VASP isn't wholly independent.", "caveats": ["The learned potential treated Sm as Y. DFT has Sm with its 4f shell in the core, so the edges leave out any 4f levels.", "By our own rule, a cell is partly crystallised if its cations' strongest Bragg peak is over half a perfect crystal's. Glassy ones have 0.15 to 0.4 of it, and some lie between.", "The hybrid's gaps of these glasses can miss those of real films by about 2 eV either way. Silica's is 9.9 eV against a measured 8.9 (Afanas'ev and Stesmans, 2000), and MgO's barriers on GaN are 2.3 eV for holes and 0.1 for electrons, against a measured 1.2 and 2.8 (Supardan and colleagues, 2019)."], "caution": "Some of these results are doubtful; see the notes after them.", "quench_ps": 13.8, "partly_crystallised": false, "strongest_bragg_peak_of_the_cations": 0.475, "barriers_ev": {"electrons": -0.437, "holes": 2.729}, "r2scan_gap_at_one_k_point_ev": 1.863, "largest_force_left_ev_angstrom": 0.098, "structure_from_learned_potential": {"lattice_angstrom": [[9.228, 5.328, 0.0], [-9.228, 5.328, 0.0], [0.0, 0.0, 45.258]], "sites_fractional": [["Si", 0.997, 0.5008, 0.6052], ["Si", 0.1642, 0.8329, 0.607], ["Si", 0.0024, 0.0008, 0.607], ["Si", 0.1669, 0.3345, 0.6053], ["Si", 0.3287, 0.6657, 0.6062], ["Si", 0.3368, 0.1665, 0.6071], ["Si", 0.5004, 0.4987, 0.6047], ["Si", 0.6652, 0.8321, 0.6061], ["Si", 0.5038, 0.0011, 0.6068], ["Si", 0.6707, 0.3337, 0.6051], ["Si", 0.8309, 0.6715, 0.6056], ["Si", 0.8387, 0.1644, 0.605], ["C", 0.1649, 0.6674, 0.592], ["C", 0.3345, 0.9995, 0.5931], ["C", 0.1694, 0.1672, 0.5927], ["C", 0.3337, 0.5011, 0.5918], ["C", 0.4984, 0.8324, 0.5926], ["C", 0.5012, 0.3318, 0.5921], ["C", 0.664, 0.6666, 0.5912], ["C", 0.8343, 0.9961, 0.5918], ["C", 0.6699, 0.1661, 0.5919], ["C", 0.8325, 0.5032, 0.5916], ["C", 0.0008, 0.8352, 0.592], ["C", 0.0011, 0.3351, 0.5914], ["Si", 0.1664, 0.6671, 0.5502], ["Si", 0.3334, 0.9999, 0.5507], ["Si", 0.1671, 0.1664, 0.5504], ["Si", 0.3333, 0.5004, 0.55], ["Si", 0.4996, 0.8332, 0.5504], ["Si", 0.4999, 0.3327, 0.55], ["Si", 0.6663, 0.6669, 0.5498], ["Si", 0.8335, 0.9989, 0.5501], ["Si", 0.667, 0.1663, 0.5501], ["Si", 0.8332, 0.5007, 0.5499], ["Si", 0.0003, 0.8339, 0.5503], ["Si", 0.0001, 0.3337, 0.5499], ["C", 0.1667, 0.5, 0.5361], ["C", 0.3333, 0.8333, 0.5361], ["C", 0.1667, 1.0, 0.5361], ["C", 0.3333, 0.3333, 0.5361], ["C", 0.5, 0.6667, 0.5361], ["C", 0.5, 0.1667, 0.5361], ["C", 0.6667, 0.5, 0.5361], ["C", 0.8333, 0.8333, 0.5361], ["C", 0.6667, 1.0, 0.5361], ["C", 0.8333, 0.3333, 0.5361], ["C", 0.0, 0.6667, 0.5361], ["C", 0.0, 0.1667, 0.5361], ["Si", 0.1667, 0.5, 0.4942], ["Si", 0.3333, 0.8333, 0.4942], ["Si", 0.1667, 1.0, 0.4942], ["Si", 0.3333, 0.3333, 0.4942], ["Si", 0.5, 0.6667, 0.4942], ["Si", 0.5, 0.1667, 0.4942], ["Si", 0.6667, 0.5, 0.4942], ["Si", 0.8333, 0.8333, 0.4942], ["Si", 0.6667, 1.0, 0.4942], ["Si", 0.8333, 0.3333, 0.4942], ["Si", 0.0, 0.6667, 0.4942], ["Si", 0.0, 0.1667, 0.4942], ["C", 0.1667, 0.6667, 0.4803], ["C", 0.3333, 0.0, 0.4803], ["C", 0.1667, 0.1667, 0.4803], ["C", 0.3333, 0.5, 0.4803], ["C", 0.5, 0.8333, 0.4803], ["C", 0.5, 0.3333, 0.4803], ["C", 0.6667, 0.6667, 0.4803], ["C", 0.8333, 0.0, 0.4803], ["C", 0.6667, 0.1667, 0.4803], ["C", 0.8333, 0.5, 0.4803], ["C", 0.0, 0.8333, 0.4803], ["C", 0.0, 0.3333, 0.4803], ["Si", 0.1667, 0.6667, 0.4386], ["Si", 0.3333, 0.0, 0.4386], ["Si", 0.1667, 0.1667, 0.4386], ["Si", 0.3333, 0.5, 0.4386], ["Si", 0.5, 0.8333, 0.4386], ["Si", 0.5, 0.3333, 0.4386], ["Si", 0.6667, 0.6667, 0.4386], ["Si", 0.8333, 0.0, 0.4386], ["Si", 0.6667, 0.1667, 0.4386], ["Si", 0.8333, 0.5, 0.4386], ["Si", 0.0, 0.8333, 0.4386], ["Si", 0.0, 0.3333, 0.4386], ["C", 1.0, 0.5, 0.4248], ["C", 0.1667, 0.8333, 0.4248], ["C", 0.0, 0.0, 0.4248], ["C", 0.1667, 0.3333, 0.4248], ["C", 0.3333, 0.6667, 0.4248], ["C", 0.3333, 0.1667, 0.4248], ["C", 0.5, 0.5, 0.4248], ["C", 0.6667, 0.8333, 0.4248], ["C", 0.5, 1.0, 0.4248], ["C", 0.6667, 0.3333, 0.4248], ["C", 0.8333, 0.6667, 0.4248], ["C", 0.8333, 0.1667, 0.4248], ["Si", 1.0, 0.5, 0.383], ["Si", 0.1667, 0.8333, 0.383], ["Si", 0.0, 0.0, 0.383], ["Si", 0.1667, 0.3333, 0.383], ["Si", 0.3333, 0.6667, 0.383], ["Si", 0.3333, 0.1667, 0.383], ["Si", 0.5, 0.5, 0.383], ["Si", 0.6667, 0.8333, 0.383], ["Si", 0.5, 1.0, 0.383], ["Si", 0.6667, 0.3333, 0.383], ["Si", 0.8333, 0.6667, 0.383], ["Si", 0.8333, 0.1667, 0.383], ["C", 0.1667, 0.6667, 0.369], ["C", 0.3333, 0.0, 0.369], ["C", 0.1667, 0.1667, 0.369], ["C", 0.3333, 0.5, 0.369], ["C", 0.5, 0.8333, 0.369], ["C", 0.5, 0.3333, 0.369], ["C", 0.6667, 0.6667, 0.369], ["C", 0.8333, 0.0, 0.369], ["C", 0.6667, 0.1667, 0.369], ["C", 0.8333, 0.5, 0.369], ["C", 0.0, 0.8333, 0.369], ["C", 0.0, 0.3333, 0.369], ["H", 0.1667, 0.6667, 0.3454], ["H", 0.3333, 0.0, 0.3454], ["H", 0.1667, 0.1667, 0.3454], ["H", 0.3333, 0.5, 0.3454], ["H", 0.5, 0.8333, 0.3454], ["H", 0.5, 0.3333, 0.3454], ["H", 0.6667, 0.6667, 0.3454], ["H", 0.8333, 0.0, 0.3454], ["H", 0.6667, 0.1667, 0.3454], ["H", 0.8333, 0.5, 0.3454], ["H", 0.0, 0.8333, 0.3454], ["H", 0.0, 0.3333, 0.3454], ["Si", 0.0015, 0.4991, 0.9986], ["Si", 0.1579, 0.8281, 0.9999], ["Si", 0.0065, 0.0083, 0.0004], ["Si", 0.1769, 0.3375, 0.0003], ["Si", 0.331, 0.6721, 0.9993], ["Si", 0.3328, 0.1605, 0.9987], ["Si", 0.5009, 0.5046, 0.9992], ["Si", 0.6676, 0.837, 0.9999], ["Si", 0.5033, 0.0037, 0.001], ["Si", 0.6704, 0.3383, 0.9984], ["Si", 0.8328, 0.675, 0.0008], ["Si", 0.8333, 0.1688, 0.0001], ["C", 0.1635, 0.6651, 0.0138], ["C", 0.3311, 0.9954, 0.0137], ["C", 0.1729, 0.17, 0.0144], ["C", 0.3371, 0.5073, 0.0138], ["C", 0.5012, 0.8357, 0.0138], ["C", 0.5003, 0.3342, 0.0121], ["C", 0.6653, 0.6698, 0.0141], ["C", 0.8344, 0.0025, 0.0136], ["C", 0.6689, 0.172, 0.014], ["C", 0.836, 0.505, 0.0126], ["C", 0.9993, 0.838, 0.0146], ["C", 0.0034, 0.334, 0.0131], ["Si", 0.1659, 0.666, 0.0554], ["Si", 0.3326, 0.9991, 0.0554], ["Si", 0.1681, 0.1672, 0.0557], ["Si", 0.3342, 0.5015, 0.0554], ["Si", 0.5001, 0.8333, 0.0556], ["Si", 0.4999, 0.3333, 0.0547], ["Si", 0.6661, 0.6671, 0.0557], ["Si", 0.8334, 0.0003, 0.0555], ["Si", 0.6671, 0.168, 0.0556], ["Si", 0.8339, 0.5008, 0.055], ["Si", 0.0, 0.8342, 0.0559], ["Si", 0.0007, 0.3336, 0.0552], ["C", 0.1667, 0.5, 0.0694], ["C", 0.3333, 0.8333, 0.0694], ["C", 0.1667, 1.0, 0.0694], ["C", 0.3333, 0.3333, 0.0694], ["C", 0.5, 0.6667, 0.0694], ["C", 0.5, 0.1667, 0.0694], ["C", 0.6667, 0.5, 0.0694], ["C", 0.8333, 0.8333, 0.0694], ["C", 0.6667, 1.0, 0.0694], ["C", 0.8333, 0.3333, 0.0694], ["C", 0.0, 0.6667, 0.0694], ["C", 0.0, 0.1667, 0.0694], ["Si", 0.1667, 0.5, 0.1113], ["Si", 0.3333, 0.8333, 0.1113], ["Si", 0.1667, 1.0, 0.1113], ["Si", 0.3333, 0.3333, 0.1113], ["Si", 0.5, 0.6667, 0.1113], ["Si", 0.5, 0.1667, 0.1113], ["Si", 0.6667, 0.5, 0.1113], ["Si", 0.8333, 0.8333, 0.1113], ["Si", 0.6667, 1.0, 0.1113], ["Si", 0.8333, 0.3333, 0.1113], ["Si", 0.0, 0.6667, 0.1113], ["Si", 0.0, 0.1667, 0.1113], ["C", 0.1667, 0.6667, 0.1252], ["C", 0.3333, 0.0, 0.1252], ["C", 0.1667, 0.1667, 0.1252], ["C", 0.3333, 0.5, 0.1252], ["C", 0.5, 0.8333, 0.1252], ["C", 0.5, 0.3333, 0.1252], ["C", 0.6667, 0.6667, 0.1252], ["C", 0.8333, 0.0, 0.1252], ["C", 0.6667, 0.1667, 0.1252], ["C", 0.8333, 0.5, 0.1252], ["C", 0.0, 0.8333, 0.1252], ["C", 0.0, 0.3333, 0.1252], ["Si", 0.1667, 0.6667, 0.1669], ["Si", 0.3333, 0.0, 0.1669], ["Si", 0.1667, 0.1667, 0.1669], ["Si", 0.3333, 0.5, 0.1669], ["Si", 0.5, 0.8333, 0.1669], ["Si", 0.5, 0.3333, 0.1669], ["Si", 0.6667, 0.6667, 0.1669], ["Si", 0.8333, 0.0, 0.1669], ["Si", 0.6667, 0.1667, 0.1669], ["Si", 0.8333, 0.5, 0.1669], ["Si", 0.0, 0.8333, 0.1669], ["Si", 0.0, 0.3333, 0.1669], ["C", 1.0, 0.5, 0.1807], ["C", 0.1667, 0.8333, 0.1807], ["C", 0.0, 0.0, 0.1807], ["C", 0.1667, 0.3333, 0.1807], ["C", 0.3333, 0.6667, 0.1807], ["C", 0.3333, 0.1667, 0.1807], ["C", 0.5, 0.5, 0.1807], ["C", 0.6667, 0.8333, 0.1807], ["C", 0.5, 1.0, 0.1807], ["C", 0.6667, 0.3333, 0.1807], ["C", 0.8333, 0.6667, 0.1807], ["C", 0.8333, 0.1667, 0.1807], ["Si", 1.0, 0.5, 0.2225], ["Si", 0.1667, 0.8333, 0.2225], ["Si", 0.0, 0.0, 0.2225], ["Si", 0.1667, 0.3333, 0.2225], ["Si", 0.3333, 0.6667, 0.2225], ["Si", 0.3333, 0.1667, 0.2225], ["Si", 0.5, 0.5, 0.2225], ["Si", 0.6667, 0.8333, 0.2225], ["Si", 0.5, 1.0, 0.2225], ["Si", 0.6667, 0.3333, 0.2225], ["Si", 0.8333, 0.6667, 0.2225], ["Si", 0.8333, 0.1667, 0.2225], ["C", 0.1667, 0.6667, 0.2365], ["C", 0.3333, 0.0, 0.2365], ["C", 0.1667, 0.1667, 0.2365], ["C", 0.3333, 0.5, 0.2365], ["C", 0.5, 0.8333, 0.2365], ["C", 0.5, 0.3333, 0.2365], ["C", 0.6667, 0.6667, 0.2365], ["C", 0.8333, 0.0, 0.2365], ["C", 0.6667, 0.1667, 0.2365], ["C", 0.8333, 0.5, 0.2365], ["C", 0.0, 0.8333, 0.2365], ["C", 0.0, 0.3333, 0.2365], ["H", 0.1667, 0.6667, 0.2601], ["H", 0.3333, 0.0, 0.2601], ["H", 0.1667, 0.1667, 0.2601], ["H", 0.3333, 0.5, 0.2601], ["H", 0.5, 0.8333, 0.2601], ["H", 0.5, 0.3333, 0.2601], ["H", 0.6667, 0.6667, 0.2601], ["H", 0.8333, 0.0, 0.2601], ["H", 0.6667, 0.1667, 0.2601], ["H", 0.8333, 0.5, 0.2601], ["H", 0.0, 0.8333, 0.2601], ["H", 0.0, 0.3333, 0.2601], ["O", 0.4522, 0.1662, 0.7852], ["Sm", 0.6162, 0.2935, 0.8671], ["Sm", 0.3199, 0.9173, 0.937], ["O", 0.6799, 0.3492, 0.9619], ["O", 0.0902, 0.0335, 0.7945], ["O", 0.6576, 0.8234, 0.6426], ["Sm", 0.651, 0.121, 0.8051], ["O", 0.3397, 0.4477, 0.8077], ["O", 0.5436, 0.6202, 0.8936], ["Y", 0.0278, 0.3113, 0.938], ["O", 0.3369, 0.6574, 0.7598], ["O", 0.1585, 0.8316, 0.6434], ["O", 0.9478, 0.811, 0.7068], ["O", 0.3811, 0.098, 0.8481], ["Y", 0.1051, 0.6159, 0.869], ["O", 0.018, 0.0245, 0.9647], ["O", 0.2284, 0.9244, 0.7578], ["Y", 0.7627, 0.6409, 0.736], ["Y", 0.7405, 0.6321, 0.8707], ["O", 0.5434, 0.4782, 0.7566], ["Sm", 0.3376, 0.9593, 0.6744], ["O", 0.3096, 0.439, 0.696], ["Sm", 0.4418, 0.9179, 0.8672], ["O", 0.6844, 0.4418, 0.9054], ["O", 0.7254, 0.0166, 0.7018], ["O", 0.3331, 0.6623, 0.8586], ["O", 0.9222, 0.3316, 0.6992], ["O", 0.1406, 0.6605, 0.6958], ["Sm", 0.4492, 0.0969, 0.7387], ["Y", 0.4807, 0.6459, 0.6687], ["O", 0.8777, 0.531, 0.8602], ["O", 0.705, 0.3449, 0.8149], ["O", 0.826, 0.6879, 0.6413], ["O", 0.8117, 0.881, 0.7564], ["O", 0.6774, 0.3322, 0.6414], ["O", 0.879, 0.098, 0.909], ["O", 0.5026, 0.88, 0.9122], ["O", 0.3277, 0.6879, 0.9633], ["O", 0.5021, 0.4945, 0.6413], ["O", 0.1286, 0.2029, 0.8541], ["Sm", 0.862, 0.9064, 0.8023], ["Sm", 0.9137, 0.5604, 0.81], ["O", 0.3359, 0.14, 0.9628], ["Sm", 0.2305, 0.0907, 0.8796], ["O", 0.2645, 0.0883, 0.7072], ["Sm", 0.8673, 0.564, 0.9355], ["Y", 0.555, 0.3683, 0.6738], ["O", 0.6191, 0.7176, 0.7076], ["O", 0.4047, 0.8902, 0.7176], ["Y", 0.3011, 0.6509, 0.8106], ["Y", 0.3351, 0.4606, 0.7449], ["O", 0.9964, 0.4861, 0.9617], ["Sm", 0.1795, 0.1847, 0.6726], ["Sm", 0.5229, 0.3861, 0.8011], ["O", 0.6695, 0.8397, 0.9627], ["Y", 0.7229, 0.1824, 0.6716], ["O", 0.8274, 0.6925, 0.9648], ["Sm", 0.8641, 0.8966, 0.9347], ["Sm", 0.6615, 0.0947, 0.9274], ["O", 0.5392, 0.4364, 0.8488], ["Y", 0.5844, 0.8669, 0.7358], ["Y", 0.8325, 0.9085, 0.678], ["Sm", 0.8968, 0.1863, 0.7326], ["O", 0.3167, 0.6562, 0.6428], ["O", 0.6667, 0.089, 0.7578], ["O", 0.8989, 0.759, 0.9052], ["O", 0.2261, 0.8511, 0.89], ["O", 0.3257, 0.2954, 0.9], ["O", 0.1474, 0.7364, 0.8207], ["O", 0.5404, 0.1806, 0.6952], ["Y", 0.4828, 0.3259, 0.935], ["O", 0.9902, 0.5043, 0.6414], ["O", 0.9428, 0.624, 0.7617], ["Y", 0.1722, 0.7136, 0.7409], ["O", 0.0705, 0.4472, 0.8238], ["O", 0.5035, 0.5134, 0.9628], ["O", 0.0066, 0.0985, 0.7051], ["O", 0.8586, 0.1069, 0.8167], ["Y", 0.3623, 0.4605, 0.8662], ["Y", 0.4873, 0.6843, 0.9346], ["O", 0.8292, 0.1702, 0.9638], ["O", 0.4571, 0.9058, 0.8159], ["O", 0.5121, 0.0068, 0.6433], ["O", 0.1148, 0.2833, 0.7572], ["O", 0.8038, 0.6995, 0.822], ["O", 0.852, 0.1558, 0.6404], ["O", 0.0108, 0.009, 0.6436], ["O", 0.7433, 0.5129, 0.6979], ["O", 0.68, 0.1261, 0.865], ["Sm", 0.2632, 0.9721, 0.8056], ["O", 0.1676, 0.3375, 0.6414], ["Y", 0.1191, 0.4673, 0.6734], ["Y", 0.1101, 0.2668, 0.8063], ["Y", 0.9236, 0.2122, 0.8656], ["O", 0.5141, 0.0099, 0.965], ["O", 0.0474, 0.4129, 0.8941], ["O", 0.3447, 0.168, 0.6443], ["Sm", 0.9495, 0.6508, 0.6732], ["Sm", 0.0739, 0.9912, 0.7387], ["O", 0.4786, 0.1316, 0.9079], ["O", 0.1352, 0.8105, 0.9643], ["O", 0.1976, 0.3448, 0.9647]]}, "structure_after_r2scan": {"lattice_angstrom": [[9.228, 5.328, 0.0], [-9.228, 5.328, 0.0], [0.0, 0.0, 45.258]], "sites_fractional": [["Si", 0.9969, 0.499, 0.6042], ["Si", 0.1611, 0.8302, 0.606], ["Si", 0.9999, 0.9986, 0.6058], ["Si", 0.1666, 0.3357, 0.6043], ["Si", 0.3293, 0.6666, 0.6057], ["Si", 0.3354, 0.164, 0.6063], ["Si", 0.4994, 0.4969, 0.6043], ["Si", 0.6634, 0.8308, 0.6053], ["Si", 0.503, 0.0001, 0.606], ["Si", 0.6703, 0.3347, 0.6051], ["Si", 0.83, 0.6718, 0.6051], ["Si", 0.8389, 0.1634, 0.6046], ["C", 0.1646, 0.666, 0.5915], ["C", 0.3331, 0.9974, 0.5927], ["C", 0.1683, 0.167, 0.5926], ["C", 0.3341, 0.5015, 0.5915], ["C", 0.4979, 0.8324, 0.592], ["C", 0.5004, 0.3305, 0.5918], ["C", 0.6627, 0.6652, 0.5909], ["C", 0.8325, 0.9951, 0.5913], ["C", 0.6699, 0.1667, 0.5921], ["C", 0.8323, 0.5032, 0.5915], ["C", 0.9993, 0.8341, 0.5912], ["C", 0.0001, 0.3336, 0.5907], ["Si", 0.1665, 0.6667, 0.5499], ["Si", 0.3331, 0.9993, 0.5504], ["Si", 0.167, 0.1664, 0.5503], ["Si", 0.3336, 0.5007, 0.5498], ["Si", 0.4994, 0.833, 0.5501], ["Si", 0.4999, 0.3325, 0.5499], ["Si", 0.666, 0.6665, 0.5496], ["Si", 0.833, 0.9985, 0.5498], ["Si", 0.6672, 0.1666, 0.5501], ["Si", 0.833, 0.5008, 0.5499], ["Si", 0.9999, 0.8335, 0.5499], ["Si", 0.9999, 0.3334, 0.5495], ["C", 0.1667, 0.5, 0.5361], ["C", 0.3333, 0.8333, 0.5361], ["C", 0.1667, 1.0, 0.5361], ["C", 0.3333, 0.3333, 0.5361], ["C", 0.5, 0.6667, 0.5361], ["C", 0.5, 0.1667, 0.5361], ["C", 0.6667, 0.5, 0.5361], ["C", 0.8333, 0.8333, 0.5361], ["C", 0.6667, 1.0, 0.5361], ["C", 0.8333, 0.3333, 0.5361], ["C", 0.0, 0.6667, 0.5361], ["C", 0.0, 0.1667, 0.5361], ["Si", 0.1667, 0.5, 0.4942], ["Si", 0.3333, 0.8333, 0.4942], ["Si", 0.1667, 1.0, 0.4942], ["Si", 0.3333, 0.3333, 0.4942], ["Si", 0.5, 0.6667, 0.4942], ["Si", 0.5, 0.1667, 0.4942], ["Si", 0.6667, 0.5, 0.4942], ["Si", 0.8333, 0.8333, 0.4942], ["Si", 0.6667, 1.0, 0.4942], ["Si", 0.8333, 0.3333, 0.4942], ["Si", 0.0, 0.6667, 0.4942], ["Si", 0.0, 0.1667, 0.4942], ["C", 0.1667, 0.6667, 0.4803], ["C", 0.3333, 0.0, 0.4803], ["C", 0.1667, 0.1667, 0.4803], ["C", 0.3333, 0.5, 0.4803], ["C", 0.5, 0.8333, 0.4803], ["C", 0.5, 0.3333, 0.4803], ["C", 0.6667, 0.6667, 0.4803], ["C", 0.8333, 0.0, 0.4803], ["C", 0.6667, 0.1667, 0.4803], ["C", 0.8333, 0.5, 0.4803], ["C", 0.0, 0.8333, 0.4803], ["C", 0.0, 0.3333, 0.4803], ["Si", 0.1667, 0.6667, 0.4386], ["Si", 0.3333, 0.0, 0.4386], ["Si", 0.1667, 0.1667, 0.4386], ["Si", 0.3333, 0.5, 0.4386], ["Si", 0.5, 0.8333, 0.4386], ["Si", 0.5, 0.3333, 0.4386], ["Si", 0.6667, 0.6667, 0.4386], ["Si", 0.8333, 0.0, 0.4386], ["Si", 0.6667, 0.1667, 0.4386], ["Si", 0.8333, 0.5, 0.4386], ["Si", 0.0, 0.8333, 0.4386], ["Si", 0.0, 0.3333, 0.4386], ["C", 1.0, 0.5, 0.4248], ["C", 0.1667, 0.8333, 0.4248], ["C", 0.0, 0.0, 0.4248], ["C", 0.1667, 0.3333, 0.4248], ["C", 0.3333, 0.6667, 0.4248], ["C", 0.3333, 0.1667, 0.4248], ["C", 0.5, 0.5, 0.4248], ["C", 0.6667, 0.8333, 0.4248], ["C", 0.5, 1.0, 0.4248], ["C", 0.6667, 0.3333, 0.4248], ["C", 0.8333, 0.6667, 0.4248], ["C", 0.8333, 0.1667, 0.4248], ["Si", 1.0, 0.5, 0.383], ["Si", 0.1667, 0.8333, 0.383], ["Si", 0.0, 0.0, 0.383], ["Si", 0.1667, 0.3333, 0.383], ["Si", 0.3333, 0.6667, 0.383], ["Si", 0.3333, 0.1667, 0.383], ["Si", 0.5, 0.5, 0.383], ["Si", 0.6667, 0.8333, 0.383], ["Si", 0.5, 1.0, 0.383], ["Si", 0.6667, 0.3333, 0.383], ["Si", 0.8333, 0.6667, 0.383], ["Si", 0.8333, 0.1667, 0.383], ["C", 0.1667, 0.6667, 0.369], ["C", 0.3333, 0.0, 0.369], ["C", 0.1667, 0.1667, 0.369], ["C", 0.3333, 0.5, 0.369], ["C", 0.5, 0.8333, 0.369], ["C", 0.5, 0.3333, 0.369], ["C", 0.6667, 0.6667, 0.369], ["C", 0.8333, 0.0, 0.369], ["C", 0.6667, 0.1667, 0.369], ["C", 0.8333, 0.5, 0.369], ["C", 0.0, 0.8333, 0.369], ["C", 0.0, 0.3333, 0.369], ["H", 0.1667, 0.6667, 0.3454], ["H", 0.3333, 0.0, 0.3454], ["H", 0.1667, 0.1667, 0.3454], ["H", 0.3333, 0.5, 0.3454], ["H", 0.5, 0.8333, 0.3454], ["H", 0.5, 0.3333, 0.3454], ["H", 0.6667, 0.6667, 0.3454], ["H", 0.8333, 0.0, 0.3454], ["H", 0.6667, 0.1667, 0.3454], ["H", 0.8333, 0.5, 0.3454], ["H", 0.0, 0.8333, 0.3454], ["H", 0.0, 0.3333, 0.3454], ["Si", 0.0021, 0.4956, 0.9987], ["Si", 0.1525, 0.823, 0.0006], ["Si", 0.0054, 0.0071, 0.0006], ["Si", 0.1772, 0.3368, 0.0008], ["Si", 0.3302, 0.6718, 0.0002], ["Si", 0.3305, 0.1575, 0.9992], ["Si", 0.5003, 0.5026, 0.0], ["Si", 0.6655, 0.8345, 0.0008], ["Si", 0.5037, 0.0025, 0.0019], ["Si", 0.669, 0.3348, 0.9986], ["Si", 0.8308, 0.6738, 0.0011], ["Si", 0.834, 0.1667, 0.0004], ["C", 0.1621, 0.6627, 0.0143], ["C", 0.3291, 0.9921, 0.0136], ["C", 0.1717, 0.1686, 0.0145], ["C", 0.3368, 0.5067, 0.0141], ["C", 0.5003, 0.8345, 0.0145], ["C", 0.4991, 0.3317, 0.0122], ["C", 0.6641, 0.6676, 0.0147], ["C", 0.8336, 0.0004, 0.0138], ["C", 0.6695, 0.1708, 0.0142], ["C", 0.8358, 0.5035, 0.012], ["C", 0.9972, 0.8369, 0.0149], ["C", 0.0034, 0.3318, 0.0134], ["Si", 0.1656, 0.6654, 0.0557], ["Si", 0.3319, 0.9981, 0.0555], ["Si", 0.1678, 0.1669, 0.0558], ["Si", 0.3341, 0.5016, 0.0556], ["Si", 0.4999, 0.833, 0.0559], ["Si", 0.4996, 0.3328, 0.0549], ["Si", 0.6659, 0.6668, 0.056], ["Si", 0.8333, 0.9999, 0.0556], ["Si", 0.6674, 0.1678, 0.0557], ["Si", 0.834, 0.5006, 0.0549], ["Si", 0.9996, 0.8342, 0.056], ["Si", 0.0007, 0.3332, 0.0554], ["C", 0.1667, 0.5, 0.0694], ["C", 0.3333, 0.8333, 0.0694], ["C", 0.1667, 1.0, 0.0694], ["C", 0.3333, 0.3333, 0.0694], ["C", 0.5, 0.6667, 0.0694], ["C", 0.5, 0.1667, 0.0694], ["C", 0.6667, 0.5, 0.0694], ["C", 0.8333, 0.8333, 0.0694], ["C", 0.6667, 1.0, 0.0694], ["C", 0.8333, 0.3333, 0.0694], ["C", 0.0, 0.6667, 0.0694], ["C", 0.0, 0.1667, 0.0694], ["Si", 0.1667, 0.5, 0.1113], ["Si", 0.3333, 0.8333, 0.1113], ["Si", 0.1667, 1.0, 0.1113], ["Si", 0.3333, 0.3333, 0.1113], ["Si", 0.5, 0.6667, 0.1113], ["Si", 0.5, 0.1667, 0.1113], ["Si", 0.6667, 0.5, 0.1113], ["Si", 0.8333, 0.8333, 0.1113], ["Si", 0.6667, 1.0, 0.1113], ["Si", 0.8333, 0.3333, 0.1113], ["Si", 0.0, 0.6667, 0.1113], ["Si", 0.0, 0.1667, 0.1113], ["C", 0.1667, 0.6667, 0.1252], ["C", 0.3333, 0.0, 0.1252], ["C", 0.1667, 0.1667, 0.1252], ["C", 0.3333, 0.5, 0.1252], ["C", 0.5, 0.8333, 0.1252], ["C", 0.5, 0.3333, 0.1252], ["C", 0.6667, 0.6667, 0.1252], ["C", 0.8333, 0.0, 0.1252], ["C", 0.6667, 0.1667, 0.1252], ["C", 0.8333, 0.5, 0.1252], ["C", 0.0, 0.8333, 0.1252], ["C", 0.0, 0.3333, 0.1252], ["Si", 0.1667, 0.6667, 0.1669], ["Si", 0.3333, 0.0, 0.1669], ["Si", 0.1667, 0.1667, 0.1669], ["Si", 0.3333, 0.5, 0.1669], ["Si", 0.5, 0.8333, 0.1669], ["Si", 0.5, 0.3333, 0.1669], ["Si", 0.6667, 0.6667, 0.1669], ["Si", 0.8333, 0.0, 0.1669], ["Si", 0.6667, 0.1667, 0.1669], ["Si", 0.8333, 0.5, 0.1669], ["Si", 0.0, 0.8333, 0.1669], ["Si", 0.0, 0.3333, 0.1669], ["C", 1.0, 0.5, 0.1807], ["C", 0.1667, 0.8333, 0.1807], ["C", 0.0, 0.0, 0.1807], ["C", 0.1667, 0.3333, 0.1807], ["C", 0.3333, 0.6667, 0.1807], ["C", 0.3333, 0.1667, 0.1807], ["C", 0.5, 0.5, 0.1807], ["C", 0.6667, 0.8333, 0.1807], ["C", 0.5, 1.0, 0.1807], ["C", 0.6667, 0.3333, 0.1807], ["C", 0.8333, 0.6667, 0.1807], ["C", 0.8333, 0.1667, 0.1807], ["Si", 1.0, 0.5, 0.2225], ["Si", 0.1667, 0.8333, 0.2225], ["Si", 0.0, 0.0, 0.2225], ["Si", 0.1667, 0.3333, 0.2225], ["Si", 0.3333, 0.6667, 0.2225], ["Si", 0.3333, 0.1667, 0.2225], ["Si", 0.5, 0.5, 0.2225], ["Si", 0.6667, 0.8333, 0.2225], ["Si", 0.5, 1.0, 0.2225], ["Si", 0.6667, 0.3333, 0.2225], ["Si", 0.8333, 0.6667, 0.2225], ["Si", 0.8333, 0.1667, 0.2225], ["C", 0.1667, 0.6667, 0.2365], ["C", 0.3333, 0.0, 0.2365], ["C", 0.1667, 0.1667, 0.2365], ["C", 0.3333, 0.5, 0.2365], ["C", 0.5, 0.8333, 0.2365], ["C", 0.5, 0.3333, 0.2365], ["C", 0.6667, 0.6667, 0.2365], ["C", 0.8333, 0.0, 0.2365], ["C", 0.6667, 0.1667, 0.2365], ["C", 0.8333, 0.5, 0.2365], ["C", 0.0, 0.8333, 0.2365], ["C", 0.0, 0.3333, 0.2365], ["H", 0.1667, 0.6667, 0.2601], ["H", 0.3333, 0.0, 0.2601], ["H", 0.1667, 0.1667, 0.2601], ["H", 0.3333, 0.5, 0.2601], ["H", 0.5, 0.8333, 0.2601], ["H", 0.5, 0.3333, 0.2601], ["H", 0.6667, 0.6667, 0.2601], ["H", 0.8333, 0.0, 0.2601], ["H", 0.6667, 0.1667, 0.2601], ["H", 0.8333, 0.5, 0.2601], ["H", 0.0, 0.8333, 0.2601], ["H", 0.0, 0.3333, 0.2601], ["O", 0.4425, 0.1646, 0.7866], ["Sm", 0.6094, 0.2808, 0.8675], ["Sm", 0.3143, 0.902, 0.9394], ["O", 0.6762, 0.3399, 0.9619], ["O", 0.0706, 0.0096, 0.7963], ["O", 0.6529, 0.821, 0.6418], ["Sm", 0.6437, 0.1044, 0.8064], ["O", 0.3248, 0.4342, 0.8047], ["O", 0.5316, 0.6085, 0.8949], ["Y", 0.0349, 0.3024, 0.9377], ["O", 0.2925, 0.6223, 0.7598], ["O", 0.1481, 0.8235, 0.6419], ["O", 0.9395, 0.8049, 0.7062], ["O", 0.3757, 0.0765, 0.8494], ["Y", 0.0968, 0.6081, 0.8703], ["O", 0.0184, 0.0257, 0.9647], ["O", 0.2224, 0.917, 0.7576], ["Y", 0.753, 0.639, 0.7349], ["Y", 0.7224, 0.6131, 0.8726], ["O", 0.537, 0.4861, 0.7558], ["Sm", 0.329, 0.9374, 0.6737], ["O", 0.3053, 0.4415, 0.6962], ["Sm", 0.4373, 0.8966, 0.8677], ["O", 0.6752, 0.4339, 0.9066], ["O", 0.7205, 0.0174, 0.7006], ["O", 0.3185, 0.6413, 0.8586], ["O", 0.923, 0.3455, 0.6978], ["O", 0.1474, 0.6728, 0.6936], ["Sm", 0.4471, 0.0957, 0.739], ["Y", 0.4818, 0.6419, 0.6679], ["O", 0.8664, 0.5138, 0.8618], ["O", 0.6961, 0.3297, 0.8164], ["O", 0.8224, 0.6905, 0.6406], ["O", 0.7946, 0.869, 0.7568], ["O", 0.6779, 0.3376, 0.6416], ["O", 0.8822, 0.1017, 0.9081], ["O", 0.508, 0.8746, 0.9135], ["O", 0.3266, 0.6918, 0.9639], ["O", 0.4984, 0.4882, 0.6409], ["O", 0.1299, 0.1963, 0.8541], ["Sm", 0.8372, 0.8798, 0.8037], ["Sm", 0.9055, 0.541, 0.8098], ["O", 0.3315, 0.134, 0.9634], ["Sm", 0.226, 0.0748, 0.883], ["O", 0.267, 0.0984, 0.7079], ["Sm", 0.8705, 0.5623, 0.937], ["Y", 0.5351, 0.3489, 0.6734], ["O", 0.6245, 0.7243, 0.7056], ["O", 0.3997, 0.8783, 0.7195], ["Y", 0.284, 0.6271, 0.8102], ["Y", 0.3202, 0.4437, 0.7454], ["O", 0.0001, 0.4774, 0.9619], ["Sm", 0.1723, 0.1817, 0.6709], ["Sm", 0.5267, 0.3971, 0.8018], ["O", 0.6616, 0.834, 0.9638], ["Y", 0.7211, 0.1818, 0.6694], ["O", 0.821, 0.6917, 0.9651], ["Sm", 0.856, 0.8954, 0.9344], ["Sm", 0.6635, 0.1022, 0.9281], ["O", 0.5123, 0.4165, 0.8514], ["Y", 0.5881, 0.8678, 0.7344], ["Y", 0.828, 0.9027, 0.6762], ["Sm", 0.891, 0.1907, 0.7318], ["O", 0.321, 0.6625, 0.6426], ["O", 0.6648, 0.0858, 0.7574], ["O", 0.894, 0.7566, 0.9031], ["O", 0.2179, 0.8296, 0.8915], ["O", 0.302, 0.2851, 0.9047], ["O", 0.1372, 0.7193, 0.8234], ["O", 0.5383, 0.1696, 0.6938], ["Y", 0.4744, 0.3212, 0.9366], ["O", 0.99, 0.4967, 0.6403], ["O", 0.933, 0.619, 0.7608], ["Y", 0.1627, 0.7079, 0.7396], ["O", 0.0537, 0.4224, 0.8221], ["O", 0.5049, 0.511, 0.9636], ["O", 0.9937, 0.0919, 0.7035], ["O", 0.8546, 0.094, 0.8178], ["Y", 0.338, 0.4414, 0.8697], ["Y", 0.4819, 0.6752, 0.9366], ["O", 0.8352, 0.1669, 0.964], ["O", 0.4494, 0.8783, 0.814], ["O", 0.5135, 0.0053, 0.6424], ["O", 0.1085, 0.2461, 0.7565], ["O", 0.7633, 0.656, 0.8211], ["O", 0.8555, 0.1547, 0.64], ["O", 0.0047, 0.0023, 0.6423], ["O", 0.7174, 0.5, 0.6983], ["O", 0.6781, 0.1111, 0.8649], ["Sm", 0.2524, 0.9586, 0.8066], ["O", 0.1695, 0.3462, 0.6404], ["Y", 0.1262, 0.4758, 0.6724], ["Y", 0.1016, 0.2442, 0.8063], ["Y", 0.9256, 0.2099, 0.8651], ["O", 0.5173, 0.0104, 0.966], ["O", 0.0609, 0.4082, 0.8935], ["O", 0.3437, 0.1623, 0.6433], ["Sm", 0.9289, 0.6273, 0.6729], ["Sm", 0.068, 0.995, 0.7398], ["O", 0.4607, 0.1236, 0.908], ["O", 0.1178, 0.7952, 0.9651], ["O", 0.2037, 0.3474, 0.9653]]}, "definitions": "The barrier for holes is the channel's valence edge less the insulator's, and that for electrons is the insulator's conduction edge less the channel's. By our own rule, the glass's valence edge passes over one filled level for every 20 anions, which in oxides usually puts it 0.2 to 0.7 eV under the highest, and with nitrogen can put it further. Its conduction edge passes over up to as many empty levels that are spread over fewer than ten atoms.", "notes_on_the_results": {"caveats": ["Half or more of this design's stacks partly crystallised, so its mean barriers aren't those of a wholly amorphous insulator."]}, "run_times": ["r²SCAN and HSE06 on the channel's crystal in our DFT code (8 atoms): 8 s on 16 vCPUs (Intel Xeon).", "melt, quench and vibrations of the glass with PET-MAD, 6 runs (95 atoms): 977 to 1,296 s each on 4 vCPUs (AMD EPYC, Intel Xeon).", "r²SCAN relaxation of the glass in our DFT code, 6 runs (95 atoms): 99 to 874 s each on 16 vCPUs (AMD EPYC, Intel Xeon).", "levels of the glass in our DFT code, once with HSE06 and twice with dielectric-dependent PBE0, 6 runs (95 atoms): 330 to 660 s each on 16 vCPUs (Intel Xeon).", "melt and quench of the insulator on the channel with PET-MAD, 10 runs (270 atoms): 1,157 to 1,485 s each on 16 vCPUs (AMD EPYC).", "r²SCAN relaxation of the stack in our DFT code, 10 runs (366 atoms): 312 to 832 s each on 16 vCPUs (Intel Xeon)."]}